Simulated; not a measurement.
{"reaction": "[TiCl(H₂O)₅]³⁺ + Cl⁻ ⇌ [TiCl₂(H₂O)₄]²⁺ + H₂O", "what": "Binding of Cl⁻, to give Ti(IV) with 2 × chloride, at a net charge of +2", "ligand": {"name": "chloride", "as_a_neutral_molecule": "HCl", "SMILES_without_its_movable_protons,_and_with_its_donors_numbered": "[Cl-:1]"}, "about": "An equilibrium in water at 25 °C and infinite dilution, of the sort that decides what wet etches, cleans and polishes dissolve and keep in solution. A complex here has one central atom, and is given in its lowest form found, with whatever number of bound waters that has. Ions and ligands are crossed to fill series, so many of these species would really precipitate, polymerise or react further, or form too slowly to be seen, and none of that is considered.", "series": ["Binding of Cl⁻, to give M(IV) with 2 × chloride, at a net charge of +2", "Binding of L, with a charge of −1, to give Ti(IV) with 2 × L, at a net charge of +2", "Binding of Cl⁻, to give Ti(IV) with n × chloride, at a net charge of +4 − n"], "method": {"solvent": "There are two models of the water, both inside a continuum. The fuller one gives each solute 12 explicit outer waters, beyond any that are bound to its centre. The other has no outer waters. The continuum has no hydrogen bonds, and hydrates small or highly charged ions too weakly, so without outer waters a reaction that neutralises charge is often too favourable by many powers of ten.", "structures": "The learned potential OrbMol-v2, with a cheap continuum and corrections from DFT, searched the number of bound waters, the donors, the protons' places, the shape and the conformation. The lowest forms were then relaxed in B3LYP-D4 by PySCF, in C-PCM water with SMD's radii, with def2-SVP on H to F, def2-TZVP on heavier atoms (less the main groups' f functions), and diffuse functions on N, chalcogens and halogens. They were ranked by their free energy in ωB97M-V, the main method, less 8 kJ/mol for each bound water, which is our estimate of its gain from outer waters. The lowest was given outer waters, as were any close second and any likely form with one or two more bound waters, which may last only among outer ones. The lowest of those was then taken, by that method and the potential's vibrations, or by DFT's own where those were in doubt. It's used in every method. The model with no outer waters uses the form from which that cluster was begun, which needn't be its own lowest. Except under its clusters, a species is described below as it is with no outer waters.", "outer_waters": "The learned potential searched about 250 arrangements of the outer waters on that form, and B3LYP-D4 relaxed the whole of the likeliest cluster in which the solute keeps its protons and ligands. Its vibrations are from one-sided differences of DFT's forces, less the potential's estimate of their anharmonic error. A solute X has the chemical potential of X(H₂O)₁₂, less that of (H₂O)₁₂ at a twelfth of the liquid's concentration. One minimum so stands for the liquid's many arrangements. Bound waters may come off as it relaxes, which leaves more than 12 outer ones, and those further ones are subtracted at water's own chemical potential. The solute's conformation isn't searched again among the waters, so it may keep an inner hydrogen bond that they would really open. A free ligand, or an ion with only water's ligands, usually has the mean of two or three independent searches. Any CCSD(T) value with outer waters is ωB97M-V's, plus what CCSD(T) changes in the reaction without them, in which each proton is for this counted as H₃O⁺ less H₂O. There is none if a species has another form among the waters.", "free_energies": "All methods share the terms for nuclear motion: a rigid rotor with B3LYP-D4's unscaled harmonic vibrations, from differences of its forces, with Grimme's free-rotor entropy for modes under about 100 cm⁻¹. Small imaginary wavenumbers, which waters' nearly free turns often give, count as real. The terms include the spin's multiplicity and the symmetry number, which for a complex and its clusters is that of its donors on the nearest ideal polyhedron, halved if it's chiral and its ligand isn't. A linear complex has the whole molecule's, if that is larger. Other forms, conformers and orbital degeneracy aren't counted. Solutes are at 1 mol/L, and water is the pure liquid.", "stand_ins": "So it searched again, with a closed-shell element standing in for the centre, for the outer waters of [TiCl(H₂O)₅]³⁺, and for the outer waters of [TiCl₂(H₂O)₄]²⁺. DFT relaxed both results with the real element, and the second was taken if it was clearly lower or a new form.", "energies": "Final energies are single points by PySCF, in the def2-TZVPD basis with density fitting, in SMD's continuum of water at 25 °C, with SMD18's radii for Br and I and at least 2 Å for each metal. Elements past Kr have def2's scalar-relativistic core potentials, and there is no other relativity, no spin–orbit coupling and no counterpoise correction. The second continuum is C-PCM, with 1.2 times the van der Waals radii (1.32 Å for H, and at least 2.4 Å for metals) and no surface tensions. The values in a vacuum are on the same structures. There most ions with two or more negative charges don't bind their last electrons, which only the basis holds in. CCSD(T) is a composite estimate of its basis limit in a vacuum, with ωB97M-V's solvation energy added: Hartree–Fock in quadruple zeta, MP2's correlation extrapolated from triple and quadruple zeta (both by PySCF), and Psi4's DLPNO-CCSD(T) less its local MP2 in triple zeta, with its normal cut-offs, but for a tight one on pairs and looser ones on triples. The bases are jun-cc-pV(n+d)Z for H, B to F and Al to Cl, cc-pwCVnZ for the d block, and aug-cc-pwCVnZ less its highest diffuse shell for the heavier p block, with core potentials from Cu on. The d block's outer cores and the heavier p block's d shells are correlated, and other cores are frozen. On 14 small reactions of ours, the local approximation was 0.014 eV (0.6% of their mean size) from canonical CCSD(T) on average, and at most 0.04 eV (3%), and bound every complex a little too weakly. The local approximation can err more for a metal's oxo ions than for other species. On seven such reactions it was within 0.04 eV of canonical CCSD(T) for four, and off by 1.0, 2.2 and 2.3 powers of ten for the rest, the last being for HMnO₄'s pKa with no outer waters, which it puts at −2.0 against the canonical −4.3 (about 50% off).", "water": "With outer waters, a water molecule's chemical potential is the step from (H₂O)₁₂ to (H₂O)₁₃, by the means of about 16 searches of each. Without them, it's that of one molecule in the continuum, at 55.34 mol/L.", "properties": "Charges, spins and Wiberg's bond orders are of ωB97M-V's orbitals in SMD, in intrinsic atomic orbitals that are built on the free atoms' Hartree–Fock orbitals. The frontier levels are that calculation's too, where the lowest empty one is often a diffuse state, and the dipole is about the centre of mass.", "tests": "Of 464 species that were searched again with twice the starts, 13 came out over 14 kJ/mol lower with outer waters, which is 2.5 powers of ten in a constant, and 13 as much higher. The largest fall was 25 kJ/mol. Of 925 searches of outer waters on ions that had several, 1 ended over 25 kJ/mol above their middle one, or the lower of two. Such a stray is left out, but wouldn't be noticed in a complex with a ligand, which nearly always has only one. In 189 reactions with no outer waters, ωB97M-V/def2-QZVPPD was 2.9 kJ/mol from the main method on average (4.2% of their free energies' mean size). In 189 reactions with no outer waters, ωB97M-V by Psi4 was 0.9 kJ/mol from the main method on average (1.3% of their free energies' mean size).", "runs": "The runs below include those on rival forms, whose warnings needn't apply to the forms that are used."}, "results": [{"model": "with 12 outer waters", "equation": "[TiCl(H₂O)₅]³⁺ + Cl⁻ ⇌ [TiCl₂(H₂O)₄]²⁺ + H₂O", "known_error": "Against 553 binding constants that were measured, or follow from measured constants, ωB97M-V's values with 12 outer waters were 2.5 powers of ten off on average (50% of their mean size), with a mean error of +1.8. The other methods' average misses were: PBE0-D3(BJ) 3.3, r²SCAN-D4 2.9, CCSD(T) 2.5 (on 131). Between like-charged cases that differ only in the ion or the ligand, the 2741 changes were off by 67% of their measured mean size, and 92% of the 1754 of a power of ten or more had the right sign. Within one oxidation state, the 2708 changes were off by 67% of their measured mean size, and 92% of the 1736 of a power of ten or more had the right sign. The check of ωB97M-V, whose marks were 2 powers of ten, 50% and 85%, was missed. For the 270 with a ligand that we class, like this one, as binding by one donor, the mean error was +0.3, with a standard deviation of 1.9. For the 51 with this case's charges, the mean error was +0.3, with a standard deviation of 2.1. For the 39 with this ligand, the mean error was −1.0, with a standard deviation of 2.0. Too few have this ion to give an error for those.", "scatter": "Independent searches of one solute's outer waters scatter by about 6 kJ/mol, which here is a standard deviation of about 1.5 in the value.", "log₁₀ K of binding": {"ωB97M-V": -4.9, "PBE0-D3(BJ)": -4.5, "r²SCAN-D4": -5.2, "CCSD(T)": -2.2}, "agreement": "The 4 methods agree in sign, and span 3.0, or 61% of ωB97M-V's value. They share the structures and the model of the water, whose errors aren't in that spread."}, {"model": "with no outer waters", "equation": "[TiCl(H₂O)₅]³⁺ + Cl⁻ ⇌ [TiCl₂(H₂O)₄]²⁺ + H₂O", "known_error": "Against 553 binding constants that were measured, or follow from measured constants, ωB97M-V's values with no outer waters were 9.3 powers of ten off on average (185% of their mean size), with a mean error of +9.3. The other methods' average misses were: PBE0-D3(BJ) 10.0, r²SCAN-D4 10.1, LC-ωPBE-D3(BJ) 10.4, CCSD(T) 9.1 (on 188). Between like-charged cases that differ only in the ion or the ligand, the 2741 changes were off by 121% of their measured mean size, and 93% of the 1754 of a power of ten or more had the right sign. Within one oxidation state, the 2708 changes were off by 120% of their measured mean size, and 93% of the 1736 of a power of ten or more had the right sign. The check of ωB97M-V, whose marks were 2 powers of ten, 50% and 85%, was missed. For the 270 with a ligand that we class, like this one, as binding by one donor, the mean error was +6.9, with a standard deviation of 5.1. For the 51 with this case's charges, the mean error was +10.5, with a standard deviation of 5.4. For the 39 with this ligand, the mean error was +8.3, with a standard deviation of 4.2. Too few have this ion to give an error for those.", "log₁₀ K of binding": {"ωB97M-V": 17.0, "PBE0-D3(BJ)": 18.5, "r²SCAN-D4": 18.6, "LC-ωPBE-D3(BJ)": 17.4, "CCSD(T)": 19.7}, "agreement": "The 5 methods agree in sign, and span 2.7, or 16% of ωB97M-V's value. They share the structures and the model of the water, whose errors aren't in that spread.", "in_another_continuum": {"ωB97M-V in C-PCM": 20.2}}], "free_energy's_parts_kJ_per_mol": {"ωB97M-V energy in a vacuum": -1332.4, "ωB97M-V SMD solvation": 1240.9, "B3LYP-D4 nuclear motion, with spin and symmetry": -5.5, "total with no outer waters": -97.0, "ωB97M-V change to the model with outer waters": 124.8, "total with 12 outer waters": 27.9}, "species": [{"species": "[TiCl(H₂O)₅]³⁺", "spin": "singlet", "coordination_number": 6, "shape": "octahedral", "opposite_each_other": ["Cl and H₂O", "H₂O and H₂O", "H₂O and H₂O"], "bonds_to_the_centre": [{"donor": "Cl", "B3LYP-D4_lengths_Å": [2.193], "ωB97M-V_bond_orders": [1.22]}, {"donor": "H₂O", "B3LYP-D4_lengths_Å": [1.983, 1.984, 1.996, 2.001, 2.035], "ωB97M-V_bond_orders": [0.56, 0.56, 0.52, 0.52, 0.44]}], "ωB97M-V_charges_e": {"Ti": 1.53, "Cl": -0.19, "H₂O, on average": 0.33}, "most_positive_proton": {"on": "O", "ωB97M-V_charge_e": 0.479, "B3LYP-D4_bond_length_Å": 0.977}, "ωB97M-V_levels_eV": {"highest filled": -12.361, "lowest empty": -2.762}, "ωB97M-V_dipole_D": 14.67, "ωB97M-V_SMD_solvation_energy_kJ_per_mol": -1995.5, "CCSD_T1_diagnostic": 0.0275, "B3LYP-D4_zero_point_energy_kJ_per_mol": 329.8, "symmetry_number": 4, "searched": {"relaxations by the learned potential": 264, "constitutions ranked by DFT": 8, "forms that DFT began to relax": 7}, "other_forms": [{"form": "[TiCl(H₂O)₆]³⁺", "spin": "singlet", "shape": "pentagonal bipyramidal", "donors": {"Cl": 1, "H₂O": 6}, "free_energy_above_it_with_no_outer_waters_kJ_per_mol": {"ωB97M-V": 2.2, "PBE0-D3(BJ)": 5.9, "r²SCAN-D4": -2.0, "LC-ωPBE-D3(BJ)": 7.9}}, {"form": "[TiCl(H₂O)₇]³⁺", "spin": "singlet", "shape": "square antiprismatic", "donors": {"Cl": 1, "H₂O": 7}, "free_energy_above_it_with_no_outer_waters_kJ_per_mol": {"ωB97M-V": 29.9, "PBE0-D3(BJ)": 39.4, "r²SCAN-D4": 25.6, "LC-ωPBE-D3(BJ)": 41.7}}], "forms_compared_with_outer_waters": {"about": "Each is from its own search, and as DFT left it. Their free energies are by ωB97M-V and the learned potential's vibrations, and are unsure by about 10 kJ/mol. ", "forms": [{"form": "[TiCl(H₂O)₅]³⁺", "spin": "singlet", "shape": "octahedral", "donors": {"Cl": 1, "H₂O": 5}, "free_energy_kJ_per_mol": 0}, {"form": "[TiCl(H₂O)₆]³⁺", "spin": "singlet", "shape": "pentagonal bipyramidal", "donors": {"Cl": 1, "H₂O": 6}, "free_energy_kJ_per_mol": 40}]}, "its_clusters_with_outer_waters": [{"hydrogen_bonds_given_to_the_outer_waters": 10, "hydrogen_bonds_taken_from_them": 0, "ωB97M-V_charge_on_them_e": 1.2, "B3LYP-D4_bonds_to_the_centre_Å": {"Cl": [2.267], "H₂O": [1.948, 1.962, 1.99, 1.99, 2.008]}, "ωB97M-V_chemical_potential_less_that_with_no_outer_waters_kJ_per_mol": -166.9}]}, {"species": "Cl⁻", "spin": "singlet", "ωB97M-V_most_negative_donor's_charge_e": -1.0, "ωB97M-V_levels_eV": {"highest filled": -8.9, "lowest empty": 2.17}, "ωB97M-V_dipole_D": 0.0, "ωB97M-V_SMD_solvation_energy_kJ_per_mol": -269.7, "CCSD_T1_diagnostic": 0.0066, "B3LYP-D4_zero_point_energy_kJ_per_mol": 0.0, "symmetry_number": 1, "its_clusters_with_outer_waters": [{"hydrogen_bonds_given_to_the_outer_waters": 0, "hydrogen_bonds_taken_from_them": 4, "ωB97M-V_charge_on_them_e": -0.25, "ωB97M-V_chemical_potential_less_that_with_no_outer_waters_kJ_per_mol": -32.2}, {"hydrogen_bonds_given_to_the_outer_waters": 0, "hydrogen_bonds_taken_from_them": 4, "ωB97M-V_charge_on_them_e": -0.27, "ωB97M-V_chemical_potential_less_that_with_no_outer_waters_kJ_per_mol": -30.5}, {"hydrogen_bonds_given_to_the_outer_waters": 0, "hydrogen_bonds_taken_from_them": 4, "ωB97M-V_charge_on_them_e": -0.26, "ωB97M-V_chemical_potential_less_that_with_no_outer_waters_kJ_per_mol": -31.9}]}, {"species": "[TiCl₂(H₂O)₄]²⁺", "spin": "singlet", "coordination_number": 6, "shape": "octahedral", "opposite_each_other": ["Cl and H₂O", "Cl and H₂O", "H₂O and H₂O"], "bonds_to_the_centre": [{"donor": "Cl", "B3LYP-D4_lengths_Å": [2.21, 2.219], "ωB97M-V_bond_orders": [1.15, 1.11]}, {"donor": "H₂O", "B3LYP-D4_lengths_Å": [2.023, 2.025, 2.068, 2.078], "ωB97M-V_bond_orders": [0.49, 0.48, 0.41, 0.39]}], "ωB97M-V_charges_e": {"Ti": 1.35, "Cl, on average": -0.24, "H₂O, on average": 0.28}, "most_positive_proton": {"on": "O", "ωB97M-V_charge_e": 0.47, "B3LYP-D4_bond_length_Å": 0.975}, "ωB97M-V_levels_eV": {"highest filled": -11.559, "lowest empty": -2.32}, "ωB97M-V_dipole_D": 17.76, "ωB97M-V_SMD_solvation_energy_kJ_per_mol": -993.5, "CCSD_T1_diagnostic": 0.0269, "B3LYP-D4_zero_point_energy_kJ_per_mol": 268.5, "symmetry_number": 2, "searched": {"relaxations by the learned potential": 264, "constitutions ranked by DFT": 14, "forms that DFT began to relax": 6}, "other_forms": [{"form": "[TiCl₂(H₂O)₅]²⁺", "spin": "singlet", "shape": "pentagonal bipyramidal", "donors": {"Cl": 2, "H₂O": 5}, "free_energy_above_it_with_no_outer_waters_kJ_per_mol": {"ωB97M-V": 25.1, "PBE0-D3(BJ)": 29.7, "r²SCAN-D4": 23.5, "LC-ωPBE-D3(BJ)": 30.2}}], "B3LYP-D4_harmonic_wavenumbers_cm⁻¹": "51 117 124 138 161 176 180 190 192 198 225 228 239 280 284 300 338 357 385 418 428 468 474 661 690 692 706 1580 1580 1590 1600 3674 3683 3698 3704 3750 3761 3784 3785", "B3LYP-D4_atoms_Å": "Ti 0.000 0.000 0.000; Cl 0.315 -2.169 0.342; Cl 0.031 0.001 -2.209; O -2.020 -0.113 0.079; O 1.950 0.537 0.064; O 0.022 0.178 2.060; O -0.359 2.042 0.141; H 0.278 -0.504 2.706; H -1.196 2.394 0.493; H 0.352 2.670 0.364; H 2.449 0.974 -0.651; H -2.626 0.344 -0.533; H -2.471 -0.190 0.942; H 2.376 0.760 0.913; H -0.039 1.033 2.523", "forms_compared_with_outer_waters": {"about": "Each is from its own search, and as DFT left it. Their free energies are by ωB97M-V and the learned potential's vibrations, and are unsure by about 10 kJ/mol. ", "forms": [{"form": "[TiCl₂(H₂O)₄]²⁺", "spin": "singlet", "shape": "octahedral", "donors": {"Cl": 2, "H₂O": 4}, "free_energy_kJ_per_mol": 0}, {"form": "[TiCl₂(H₂O)₅]²⁺", "spin": "singlet", "shape": "capped trigonal prismatic", "donors": {"Cl": 2, "H₂O": 5}, "free_energy_kJ_per_mol": 15}]}, "its_clusters_with_outer_waters": [{"hydrogen_bonds_given_to_the_outer_waters": 7, "hydrogen_bonds_taken_from_them": 1, "ωB97M-V_charge_on_them_e": 0.83, "B3LYP-D4_bonds_to_the_centre_Å": {"Cl": [2.253, 2.266], "H₂O": [1.942, 1.993, 2.035, 2.133]}, "ωB97M-V_chemical_potential_less_that_with_no_outer_waters_kJ_per_mol": -82.7}], "the_first_cluster's_B3LYP-D4_atoms_Å": "Ti 0.000 0.000 0.000; Cl 0.193 -2.152 -0.640; Cl -0.057 0.976 -2.044; O -1.988 -0.092 0.111; O 1.913 0.229 0.245; O -0.096 -0.747 1.995; O -0.201 1.797 0.933; H 0.751 -1.089 2.456; H -1.141 2.154 0.994; H 0.283 1.987 1.793; H 2.347 1.128 0.502; H -2.481 0.738 0.400; H -2.531 -0.935 0.327; H 2.566 -0.525 0.535; H -0.510 -0.122 2.614; O -1.549 -3.119 2.608; H -1.063 -2.290 2.406; H -2.083 -2.902 3.389; O 3.458 -1.602 1.053; H 4.358 -1.273 1.201; H 3.055 -1.714 1.952; O 1.998 0.489 4.952; H 1.393 0.427 5.710; H 2.855 0.733 5.339; O 2.962 2.433 0.985; H 3.899 2.325 1.214; H 2.484 2.541 1.841; O 1.943 -1.680 3.259; H 2.042 -1.027 3.989; H 1.601 -2.531 3.638; O -2.765 2.257 0.902; H -3.224 2.331 1.780; H -3.184 2.897 0.273; O -3.086 -0.402 3.622; H -2.836 -0.701 2.733; H -2.286 -0.530 4.156; O 0.801 -4.049 3.916; H 0.596 -4.241 4.844; H -0.068 -3.867 3.493; O -3.914 2.203 3.334; H -3.469 2.772 3.981; H -3.607 1.286 3.538; O 1.214 2.368 3.085; H 0.948 3.164 3.569; H 1.459 1.697 3.770; O -3.275 -2.249 0.608; H -4.154 -2.088 0.984; H -2.759 -2.695 1.321; O -3.837 3.961 -0.927; H -3.587 4.888 -0.786; H -4.807 3.970 -0.942"}], "run_times": ["a search by a learned potential (OrbMol-v2, with a cheap continuum), with single points by B3LYP-D4 in C-PCM water in PySCF, 3 runs (3 to 21 atoms): 18 to 300 s each on 8 vCPUs (AMD EPYC).", "relaxation of the likeliest forms by B3LYP-D4 in C-PCM water, in PySCF, 3 runs (20 to 23 atoms): 126 to 522 s each on 8 vCPUs (AMD EPYC, Intel Xeon).", "a search by a learned potential (OrbMol-v2, with a cheap continuum), with single points and forces by B3LYP-D4 in C-PCM water in PySCF, 2 runs (21 to 23 atoms): 225 to 268 s each on 8 vCPUs (AMD EPYC).", "relaxation of the likeliest forms by B3LYP-D4 in C-PCM water, in PySCF (3 atoms): 17 s on 4 vCPUs (AMD EPYC).", "vibrations by B3LYP-D4 in C-PCM water, in PySCF (3 atoms): 5 s on 4 vCPUs (AMD EPYC).", "def2-TZVPD single points in PySCF, in four functionals in SMD water, and in ωB97M-V also in C-PCM and a vacuum, 10 runs (1 to 23 atoms): 9 to 955 s each on 4 vCPUs (AMD EPYC).", "vibrations by B3LYP-D4 in C-PCM water, in PySCF, 5 runs (15 to 23 atoms): 169 to 578 s each on 16 vCPUs (AMD EPYC).", "a search of outer waters by a learned potential (OrbMol-v2, with a cheap continuum), 7 runs (37 to 56 atoms): 419 to 1,212 s each on 32 vCPUs (AMD EPYC, Intel Xeon).", "relaxation with outer waters by B3LYP-D4 in C-PCM water, in PySCF, 11 runs (37 to 56 atoms): 310 to 1,527 s each on 16 vCPUs (AMD EPYC, Intel Xeon).", "a search of outer waters by a learned potential (OrbMol-v2, with a cheap continuum), with a closed-shell stand-in for the centre, 4 runs (51 to 56 atoms): 828 to 1,758 s each on 32 vCPUs (AMD EPYC, Intel Xeon).", "def2-TZVPD single points in PySCF, in three functionals in SMD water, 2 runs (54 to 56 atoms): 828 to 881 s each on 32 vCPUs (Intel Xeon).", "def2-TZVPD single points in PySCF, in three functionals in SMD water, 2 runs (51 to 53 atoms): 1,621 to 1,679 s each on 16 vCPUs (AMD EPYC, Intel Xeon).", "vibrations with outer waters by B3LYP-D4 in C-PCM water, in PySCF, 7 runs (37 to 53 atoms): 642 to 3,427 s each on 32 vCPUs (AMD EPYC, Intel Xeon).", "single point by B3LYP-D4 in C-PCM water, in PySCF (1 atoms): 11 s on 4 vCPUs (AMD EPYC).", "def2-TZVPD single points in PySCF, in three functionals in SMD water, 3 runs (37 atoms): 535 to 639 s each on 8 vCPUs (AMD EPYC, Intel Xeon).", "a search for forms with more bound waters by a learned potential (OrbMol-v2, with a cheap continuum), with single points by B3LYP-D4 in C-PCM water in PySCF (18 atoms): 58 s on 8 vCPUs (AMD EPYC)."]}